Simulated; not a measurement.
{"formula": "ScGe2TaO8", "space_group": "I-4m2", "property": "electric field gradients and quadrupole couplings", "method": {"name": "r²SCAN", "program": "dft", "known_error": "In our tests on 74 crystals, 83 quadrupole couplings of various elements lay typically 10% from the measured ones, and within 25% four times in five, though small ones can be far off."}, "notes": ["The gradients are for atoms at rest. Vzz is the tensor's principal value of largest size. A coupling is the size of eQVzz/h, for the isotope's tabulated quadrupole moment Q (Stone, IAEA, INDC(NDS)-0833, 2021). A site's number counts its element's sites in the structure's order.", "Spin–orbit coupling is left out, which can move the gradients at and beside Ta. In our tests it moved some heavy elements' by next to nothing, and Bi's in Bi₂Se₃ by over half.", "The remaining notes are on the crystal's structure and ground state.", "In a wide-gap oxide of Ti, V, Nb, Ta, Mo or W, the gap in r²SCAN is typically 0 to 15% below the measured edge of absorption, by our tests."], "values": {"sites": {"Sc": {"Vzz_1e21_V_per_m2": 5.85, "asymmetry": 0.0, "Vzz_axis": "along c", "isotope": "45Sc", "quadrupole_coupling_size_MHz": 31.1, "highest_NQR_line_MHz": 6.67}, "Ge1": {"Vzz_1e21_V_per_m2": -3.74, "asymmetry": 0.0, "isotope": "73Ge", "quadrupole_coupling_size_MHz": 17.7, "highest_NQR_line_MHz": 2.96}, "Ge2": {"Vzz_1e21_V_per_m2": -10.0, "asymmetry": 0.0, "isotope": "73Ge", "quadrupole_coupling_size_MHz": 47.5, "highest_NQR_line_MHz": 7.92}, "Ta": {"Vzz_1e21_V_per_m2": 17.1, "asymmetry": 0.0, "isotope": "181Ta", "quadrupole_coupling_size_MHz": 1309, "highest_NQR_line_MHz": 280}, "O1": {"Vzz_1e21_V_per_m2": 9.66, "asymmetry": 0.23, "isotope": "17O", "quadrupole_coupling_size_MHz": 5.98, "highest_NQR_line_MHz": 1.77}, "O2": {"Vzz_1e21_V_per_m2": 8.12, "asymmetry": 0.78, "isotope": "17O", "quadrupole_coupling_size_MHz": 5.03, "highest_NQR_line_MHz": 1.38}}}, "structure": {"cell": {"a": 6.572, "c": 6.209}, "sites": [["Sc", "2a", 0, 0, 0], ["Ge", "2b", 0, 0, 0.5], ["Ge", "2c", 0, 0.5, 0.25], ["Ta", "2d", 0, 0.5, 0.75], ["O", "8i", 0.1965, 0, 0.3125], ["O", "8i", 0.3163, 0, 0.9526]], "relaxed_in": "r²SCAN", "starting_structure": "a calculated one from the Alexandria database"}, "ground_state": {"method": "r²SCAN", "program": "dft", "energy_above_hull_meV_per_atom": 76, "magnetic_order": "none"}, "run_times": {"this_property": ["r²SCAN single point with electric field gradients (12 atoms, 256 k-points): 12 s on 4 vCPUs (AMD EPYC)."]}}